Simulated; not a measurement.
{"formula": "BaCuTeF", "space_group": "P4/nmm", "property": "surface energy and band edges", "of": {"face": "(1 0 2)", "termination": "CuF, with BaTe at 0.59 Å beneath it as cut"}, "method": {"name": "r²SCAN on a slab, with HSE06 for the band edges that are marked so", "program": "dft", "known_error": "In our tests on ten faces, ionisation energies were on average 0.4 eV off in HSE06 and 0.8 in r²SCAN, and up to 1.1 and 1.7 too low (MgO), and seven faces' affinities 0.3 and 0.4 eV off on average, and up to 0.9 and 1.2; the surface energy is untested."}, "notes": ["The band edges are the crystal's own, and leave out the face's states in the gap.", "The cut breaks 7.0 Ba–Te (3.57 Å), 3.5 Ba–F (2.66 Å), 3.5 Cu–Cu (3.13 Å) and 3.5 Cu–Te (2.67 Å) bonds per nm², for the two new faces together.", "The Cu–Cu pairs were taken for bonds by their distances alone. Here those atoms are at most weakly bonded to each other, so those pairs are better read as contacts.", "The slab is bare and stoichiometric. A learned potential (PET-OMat) chose its cut and starting positions, from which r²SCAN relaxed it, with its middle held. A reconstruction may have been missed.", "The remaining notes are on the crystal's structure and ground state.", "r²SCAN puts Cu's and Ag's filled d levels too high, so such a compound's gap is typically 0.6 to 1.1 eV too narrow, and can close.", "With spin–orbit coupling a gap in r²SCAN is usually too narrow, so it needn't be nearer the real one than the gap without."], "structure": {"origin_choice": 2, "cell": {"a": 4.422, "c": 9.415}, "sites": [["Ba", "2c", 0.25, 0.25, 0.3433], ["Cu", "2a", 0.75, 0.25, 0], ["Te", "2c", 0.25, 0.25, 0.8401], ["F", "2b", 0.75, 0.25, 0.5]], "relaxed_in": "r²SCAN", "starting_structure": "a calculated one from the Materials Project", "slab": {"atoms": 48, "thickness_A": 19.3, "surface_cell": {"a": 4.42, "b": 12.92, "gamma": 90.0}}}, "values": {"surface_energy_J_per_m2": 0.35, "ionisation_energy_eV": 3.66, "electron_affinity_eV": 2.43, "ionisation_energy_hse06_eV": 4.12, "electron_affinity_hse06_eV": 2.18, "gap_at_face_eV": 0.96, "filled_surface_states_above_valence_top_eV": 0.26, "tensile_surface_stress_averaged_over_directions_N_per_m": 0.5, "outer_atoms_move_out_from_slab_middle_A": {"F": -0.14, "Cu": -0.74}}, "ground_state": {"method": "r²SCAN", "program": "dft", "energy_above_hull_meV_per_atom": 0, "magnetic_order": "none"}, "notes_on_the_results": {"notes": ["Relaxing forms new Cu–Cu bonds of 2.79 Å in place of severed ones.", "The values leave out spin–orbit coupling, which takes the crystal's gap from 1.23 to 1.07 eV, and can move both band edges."]}, "run_times": {"this_property": ["The learned potential PET-OMat, first guess at the structure, which DFT may not use (8 atoms): 7 s on 4 vCPUs (Intel Xeon).", "The learned potential PET-OMat, screening and relaxations of candidate slabs, 3 runs (at most 128 atoms): from 37 s (1 face) to 2.8 min (13 faces) on 16 vCPUs, summing to 4.1 min.", "r²SCAN relaxation in a fixed cell, 8 runs (8 k-points, cell with vacuum): from 21 s (24 atoms, 6 steps) to 86 s (48 atoms, 11 steps) on 16 vCPUs (AMD EPYC), summing to 5.4 min.", "r²SCAN single point, 5 runs (cell with vacuum): from 20 s (32 atoms, 10 k-points) to 33 s (48 atoms, 10 k-points) on 16 vCPUs (AMD EPYC), summing to 2.0 min.", "r²SCAN single point, 9 runs: from 10 s (8 atoms, 60 k-points) to 52 s (24 atoms, 10 k-points, cell with vacuum) on 4 vCPUs (AMD EPYC), summing to 4.5 min.", "r²SCAN single point with band energies, 4 runs (bands at 21 k-points, cell with vacuum): from 57 s (40 atoms, 10 k-points) to 74 s (48 atoms, 10 k-points) on 16 vCPUs (AMD EPYC), summing to 4.3 min.", "r²SCAN single point with band energies, 2 runs (8 atoms, bands at 1 k-point): 8 s (75 k-points) and 9 s (72 k-points) on 4 vCPUs (AMD EPYC).", "HSE06 single point (8 atoms, 72 k-points): 15 s on 16 vCPUs (AMD EPYC).", "HSE06 single point, 3 runs (cell with vacuum): from 5.4 min to 9.6 min (both of those: 24 atoms, 6 k-points) on 16 vCPUs, summing to 22 min.", "Together these used 11 vCPU-hours.", "These runs were for 4 cuts of its faces together."]}}